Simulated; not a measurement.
{"formula": "TaCoNiGa", "space_group": "F-43m", "property": "optical response and colour of a metal", "method": {"name": "r²SCAN", "program": "dft", "known_error": "In our tests on 21 metals, its reflectance near 633 nm missed the measured one by 4 percentage points in the median, but by 19 to 28 in copper, TiN and AuAl₂, and in an earlier test by 38 in VN."}, "notes": ["The spectrum is that of independent particles, without local fields or spin–orbit coupling. The free electrons' damping isn't calculated, but taken as 0.1 eV. The transitions between bands are smeared by 0.1 eV, and their lifetimes, which would smooth peaks and dips, are left out.", "A reflectance is a flat surface's at normal incidence, and the colour is that of its mirror reflection in daylight. They and ε are means over polarisations. The film is free-standing and has that mean ε, and the sunlight is AM1.5G. The sphere is far smaller than the wavelength, and a value for a range is a mean over photon energy. The dip is the lowest clear local minimum from 390 to 750 nm, and its place is only rough.", "These are the figures of the magnetic order that is given, and can change much with that order. The plasma energy and colour can be far off if the moments are false. Its magnetic order, with its orbitals, has less symmetry than the structure, and so adds to any difference between polarisations. Domains, or warmth, would average that part out.", "The lowest plasmon is taken as the first energy at which ε₁ rises through zero with an ε₂ under 2, or under 5 if that zero is sharp. The strongest peak of energy loss can lie far higher. Over 8 eV ε₁ often grazes zero, so the plasmon can be many eV wide, and another zero could have counted. Its energy hasn't been tested against measurement.", "The remaining notes are on the crystal's structure and ground state.", "r²SCAN puts the magnetic metals Cr, Fe and Co too low in energy beside many of their compounds, so one that has been made can seem unstable, most of all where that element is among its competing phases.", "r²SCAN can give a metal moments that are too large, or that the real one lacks, and can choose the wrong order."], "caution": "The crystal's structure or ground state is in some doubt; see the notes after the results.", "values": {"unscreened_plasma_energy_of_free_electrons_eV": 1.62, "polarisation_of_plasmon_and_onset": "in the direction in which the crystal conducts best", "lowest_plasmon_eV": 16.79, "interband_onset_eV": null, "reflectance_percent": {"450 nm": 46, "550 nm": 42, "633 nm": 45, "650 nm": 46}, "permittivity_at_633_nm": {"ε1": 6.1, "ε2": 16}, "dip_in_reflectance": {"wavelength_nm": 570, "reflectance_percent": 42}, "interband_ε2": {"0.5 eV": 42, "0.75 eV": 45, "1 eV": 65, "1.25 eV": 26, "1.5 eV": 17, "2 eV": 15, "3 eV": 18, "5 eV": 13}, "colour_CIELAB": {"L*": 72, "a*": 2, "b*": -3, "C*": 4}, "sunlight_absorbed_by_an_opaque_piece_percent": 48, "daylight_through_a_10_nm_film_percent": 29, "width_of_hyperbolic_range_eV": null, "absorption_of_a_small_sphere_in_water_um2_per_um3": {"400 to 700 nm": 10, "700 to 1350 nm": 5.4}, "mean_interband_ε2_from_800_to_2500_nm": 40}, "structure": {"cell": {"a": 5.933}, "sites": [["Ta", "4a", 0, 0, 0], ["Co", "4c", 0.25, 0.25, 0.25], ["Ni", "4d", 0.75, 0.75, 0.75], ["Ga", "4b", 0.5, 0.5, 0.5]], "relaxed_in": "r²SCAN", "starting_structure": "a calculated one from the Open Quantum Materials Database"}, "ground_state": {"method": "r²SCAN", "program": "dft", "energy_above_hull_meV_per_atom": 69, "magnetic_order": "antiferromagnetic"}, "notes_on_the_results": {"notes": ["The free electrons' plasma energy is 1.62 eV (1.8 at 38° from a, 1.8 at 38° from b and 1.1 at 55° from b). The plasmon is given for light polarised in the direction in which the crystal conducts best. That polarisation's ε₁ first rises through zero at 0.37 eV, but with an ε₂ of 55 that is too damped to count as a plasmon. The lowest zero that is sharp, or has little loss, is the plasmon at 16.79 eV.", "Up to 8 eV, the mean ε₂ of the transitions between bands has local peaks of 70 at 0.9 eV, 24 at 3.7 eV and 8.2 at 7.1 eV. For light polarised in the direction in which the crystal conducts best, the ε₂ of the transitions between bands is already over 1 at 0.3 eV, the lowest energy that is looked at, so no onset is given. A clear window, in which it stays under 1 just above the plasmon, is looked for only where the plasmon lies under 5 eV.", "At 633 nm, depending on the polarisation, the reflectance runs from 44 to 48%, a contrast of 4 points.", "Between 0.5 and 5 eV, a small sphere of it in water absorbs with its most prominent peak at 2.04 eV, where its cross-section for each volume is 10 μm² per μm³ and ε is 6.0 + 13i for the polarisation that absorbs most. By 5 eV that cross-section has risen further, to 42. The sphere's plasmon needs ε₁ near −3.5 and a small ε₂.", "From 1.35 eV to 1.44 eV, ε₁ is negative for one polarisation and positive for another, and that is the widest of several such stretches. But to count as hyperbolic it has to be larger in size than ε₂ in both, and no such range is 0.05 eV wide. Within that stretch it comes nearest at 1.39 eV, where ε is −2.0 + 21i at 45° from b and 1.6 + 19i at 55° from a.", "The order of its spins splits polarisations that the structure makes alike, so its contrast between polarisations and any hyperbolic range may owe something to that order, and aren't given as values.", "The remaining notes are on the crystal's structure and ground state.", "In its magnetic order, a distortion strains the crystal by up to 0.5% and shifts atoms by up to 0.03 Å, which is averaged out in the structure that is given."]}, "run_times": {"this_property": ["r²SCAN single point with independent-particle optics (8 atoms, 864 k-points, 126 bands, k·p interpolation between the k-points, spin-polarised): 4.3 min on 4 vCPUs (AMD EPYC)."]}}